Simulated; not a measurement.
{"formula": "Mg3AgIn12", "space_group": "P4/mmm", "property": "Bader charges", "method": {"name": "r²SCAN, with Bader's analysis of the density", "program": "our DFT code", "known_error": "In our tests on over 100 crystals, our DFT code's and VASP's mean charges of an element differed by 0.01 e in the median, and by about 0.3 e at most, in perchlorates, where our DFT code's match a calculation with all the electrons."}, "notes": ["Sites are numbered by element in the order of the structure's list, and are given only where an element's atoms differ by 0.05 e or more.", "A Bader charge is not an oxidation state: in a salt it's usually smaller, and in an alloy it also counts how the atoms share the space.", "Our own script averages the atoms' charges, and gives any maximum of the density on a bond between two like atoms of a non-metal or metalloid to those atoms.", "Electrons between the atoms, as in an electride, count as an atom's unless the density has a maximum there."], "structure": {"cell": {"a": 4.584, "c": 18.314}, "sites": [["Mg", "1a", 0, 0, 0], ["Mg", "2g", 0, 0, 0.2517], ["Ag", "1b", 0, 0, 0.5], ["In", "1c", 0.5, 0.5, 0], ["In", "1d", 0.5, 0.5, 0.5], ["In", "2h", 0.5, 0.5, 0.2514], ["In", "4i", 0, 0.5, 0.126], ["In", "4i", 0, 0.5, 0.3786]], "relaxed_in": "r²SCAN", "starting_structure": "a calculated one from the Alexandria database"}, "values": {"mean_charges_e": {"Mg": 1.44, "Ag": -0.22, "In": -0.34}, "charges_of_unlike_sites_e": {"In1": -0.49, "In2": 0.03, "In3": -0.47, "In4": -0.48, "In5": -0.19}, "mean_basin_volumes_Å3": {"Mg": 8.5, "Ag": 22.1, "In": 28.1}}, "ground_state": {"method": "r²SCAN", "program": "our DFT code", "energy_above_hull_meV_per_atom": 33, "magnetic_order": "none"}, "run_times": {"this_property": ["Our DFT code, r²SCAN single point with Bader charges (16 atoms, 600 k-points): 29 s on 16 vCPUs (Intel Xeon)."]}}